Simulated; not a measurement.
{"material": "amorphous La₀.₈Dy₀.₂O₁.₅ on GaN", "family": "amorphous insulators on GaN and silicon carbide", "design": {"channel": "GaN", "host": "La", "guest": "Dy", "share": 0.2, "nitrogen": 0}, "what": "one periodic stack of amorphous La₀.₈Dy₀.₂O₁.₅ and GaN(0001), with two interfaces", "formula": "Dy8Ga120La32H18N120O69", "method": "Quenched from the melt with the learned potential PET-MAD, and partly relaxed in r²SCAN (our DFT code) with the channel's inner planes held. The barriers use this stack's line-up, HSE06 edges for the channel, and dielectric-dependent PBE0 edges for the vibrating glass. The channel is two mirrored halves, whose backs are capped with hydrogen and face each other across a gap.", "check_against_measurements": {"summary": "Barriers for holes were compared with 18 photoemission values from three groups, mostly of simple oxides on GaN. A change of insulator within one group's values was 0.63 eV off, against 1.03 eV for predicting no change, but among the metal oxides alone it was hardly better than predicting no change. Barriers for electrons failed the same check (1.6 eV off, no better than no change), and oxynitrides, the interface's own dipole and the other properties are unchecked.", "properties": {"barrier for holes": {"bar": "missed, with an error in a change of 0.63 eV, where 0.5 was allowed and predicting no change gives 1.03", "least_change_taken_as_resolved": "0.65 eV"}}, "failed": {"barrier for electrons": "an error in a change of 1.63 eV, against a bar of 0.50 and 1.60 for predicting no change"}}, "known_limit": "Against 12 measured cases on GaN and SiC, ten of this method's conduction edges were within about 0.8 eV, as often high as low. MgO's was about 3 eV too low, and that of an oxide of Al and Ti 1.5 eV too high. So a change in the barrier for electrons between insulators was no better than predicting none. Where our DFT code holds a lanthanide's 4f shell in the core, it uses pslibrary's PAW files with an added f projector. That projector was set by agreement with VASP, so a repeat in VASP isn't wholly independent.", "caveats": ["The learned potential treated Dy as Y. DFT has Dy with its 4f shell in the core, so the edges leave out any 4f levels.", "By our own rule, a cell is partly crystallised if its cations' strongest Bragg peak is over half a perfect crystal's. Glassy ones have 0.15 to 0.4 of it, and some lie between.", "The hybrid's gaps of these glasses can miss those of real films by about 2 eV either way. Silica's is 9.9 eV against a measured 8.9 (Afanas'ev and Stesmans, 2000), and MgO's barriers on GaN are 2.3 eV for holes and 0.1 for electrons, against a measured 1.2 and 2.8 (Supardan and colleagues, 2019)."], "against_photoemission": "This very pair wasn't compared. In the check's La₂O₃ on GaN, the barrier for holes is 0.97 eV below one group's measured value. This design may miss by another amount.", "quench_ps": 13.8, "partly_crystallised": false, "strongest_bragg_peak_of_the_cations": 0.327, "barriers_ev": {"electrons": 1.9, "holes": -0.061}, "r2scan_gap_at_one_k_point_ev": 1.951, "largest_force_left_ev_angstrom": 0.655, "structure_from_learned_potential": {"lattice_angstrom": [[9.567, 5.524, 0.0], [-9.567, 5.524, 0.0], [0.0, 0.0, 48.428]], "sites_fractional": [["Ga", 0.0004, 0.4918, 0.581], ["Ga", 0.1707, 0.833, 0.5798], ["Ga", 0.0013, 0.9998, 0.571], ["Ga", 0.1706, 0.3326, 0.58], ["Ga", 0.331, 0.6644, 0.5797], ["Ga", 0.3396, 0.1643, 0.5825], ["Ga", 0.5034, 0.4999, 0.5795], ["Ga", 0.6711, 0.8296, 0.58], ["Ga", 0.509, 0.0049, 0.5807], ["Ga", 0.6694, 0.3346, 0.5702], ["Ga", 0.8382, 0.6673, 0.5788], ["Ga", 0.8368, 0.1653, 0.5789], ["N", 0.1629, 0.6624, 0.5665], ["N", 0.3397, 0.0003, 0.5669], ["N", 0.173, 0.1658, 0.5668], ["N", 0.3362, 0.4996, 0.5663], ["N", 0.5035, 0.8336, 0.5677], ["N", 0.4993, 0.3309, 0.566], ["N", 0.6703, 0.664, 0.5657], ["N", 0.8335, 0.998, 0.5649], ["N", 0.6716, 0.1678, 0.5651], ["N", 0.8388, 0.5003, 0.5655], ["N", 0.0044, 0.8339, 0.5653], ["N", 0.0037, 0.33, 0.5658], ["Ga", 0.1663, 0.6659, 0.5262], ["Ga", 0.3344, 0.0002, 0.5265], ["Ga", 0.1698, 0.1691, 0.5253], ["Ga", 0.3336, 0.5006, 0.526], ["Ga", 0.5, 0.8331, 0.5266], ["Ga", 0.4974, 0.333, 0.5249], ["Ga", 0.6669, 0.6664, 0.5257], ["Ga", 0.8313, 0.9994, 0.5245], ["Ga", 0.6667, 0.1642, 0.5245], ["Ga", 0.8367, 0.5022, 0.5247], ["Ga", 0.001, 0.8317, 0.5247], ["Ga", 0.0008, 0.3335, 0.5259], ["N", 0.0, 0.5, 0.5125], ["N", 0.1667, 0.8333, 0.5125], ["N", 0.0, 0.0, 0.5125], ["N", 0.1667, 0.3333, 0.5125], ["N", 0.3333, 0.6667, 0.5125], ["N", 0.3333, 0.1667, 0.5125], ["N", 0.5, 0.5, 0.5125], ["N", 0.6667, 0.8333, 0.5125], ["N", 0.5, 0.0, 0.5125], ["N", 0.6667, 0.3333, 0.5125], ["N", 0.8333, 0.6667, 0.5125], ["N", 0.8333, 0.1667, 0.5125], ["Ga", 0.0, 0.5, 0.4721], ["Ga", 0.1667, 0.8333, 0.4721], ["Ga", 0.0, 0.0, 0.4721], ["Ga", 0.1667, 0.3333, 0.4721], ["Ga", 0.3333, 0.6667, 0.4721], ["Ga", 0.3333, 0.1667, 0.4721], ["Ga", 0.5, 0.5, 0.4721], ["Ga", 0.6667, 0.8333, 0.4721], ["Ga", 0.5, 0.0, 0.4721], ["Ga", 0.6667, 0.3333, 0.4721], ["Ga", 0.8333, 0.6667, 0.4721], ["Ga", 0.8333, 0.1667, 0.4721], ["N", 0.1667, 0.6667, 0.4589], ["N", 0.3333, 1.0, 0.4589], ["N", 0.1667, 0.1667, 0.4589], ["N", 0.3333, 0.5, 0.4589], ["N", 0.5, 0.8333, 0.4589], ["N", 0.5, 0.3333, 0.4589], ["N", 0.6667, 0.6667, 0.4589], ["N", 0.8333, 1.0, 0.4589], ["N", 0.6667, 0.1667, 0.4589], ["N", 0.8333, 0.5, 0.4589], ["N", 0.0, 0.8333, 0.4589], ["N", 1.0, 0.3333, 0.4589], ["Ga", 0.1667, 0.6667, 0.4185], ["Ga", 0.3333, 1.0, 0.4185], ["Ga", 0.1667, 0.1667, 0.4185], ["Ga", 0.3333, 0.5, 0.4185], ["Ga", 0.5, 0.8333, 0.4185], ["Ga", 0.5, 0.3333, 0.4185], ["Ga", 0.6667, 0.6667, 0.4185], ["Ga", 0.8333, 1.0, 0.4185], ["Ga", 0.6667, 0.1667, 0.4185], ["Ga", 0.8333, 0.5, 0.4185], ["Ga", 0.0, 0.8333, 0.4185], ["Ga", 1.0, 0.3333, 0.4185], ["N", 0.0, 0.5, 0.4053], ["N", 0.1667, 0.8333, 0.4053], ["N", 0.0, 0.0, 0.4053], ["N", 0.1667, 0.3333, 0.4053], ["N", 0.3333, 0.6667, 0.4053], ["N", 0.3333, 0.1667, 0.4053], ["N", 0.5, 0.5, 0.4053], ["N", 0.6667, 0.8333, 0.4053], ["N", 0.5, 0.0, 0.4053], ["N", 0.6667, 0.3333, 0.4053], ["N", 0.8333, 0.6667, 0.4053], ["N", 0.8333, 0.1667, 0.4053], ["Ga", 0.0, 0.5, 0.3648], ["Ga", 0.1667, 0.8333, 0.3648], ["Ga", 0.0, 0.0, 0.3648], ["Ga", 0.1667, 0.3333, 0.3648], ["Ga", 0.3333, 0.6667, 0.3648], ["Ga", 0.3333, 0.1667, 0.3648], ["Ga", 0.5, 0.5, 0.3648], ["Ga", 0.6667, 0.8333, 0.3648], ["Ga", 0.5, 0.0, 0.3648], ["Ga", 0.6667, 0.3333, 0.3648], ["Ga", 0.8333, 0.6667, 0.3648], ["Ga", 0.8333, 0.1667, 0.3648], ["N", 0.1667, 0.6667, 0.3516], ["N", 0.3333, 1.0, 0.3516], ["N", 0.1667, 0.1667, 0.3516], ["N", 0.3333, 0.5, 0.3516], ["N", 0.5, 0.8333, 0.3516], ["N", 0.5, 0.3333, 0.3516], ["N", 0.6667, 0.6667, 0.3516], ["N", 0.8333, 1.0, 0.3516], ["N", 0.6667, 0.1667, 0.3516], ["N", 0.8333, 0.5, 0.3516], ["N", 0.0, 0.8333, 0.3516], ["N", 1.0, 0.3333, 0.3516], ["H", 0.3333, 1.0, 0.3306], ["H", 0.1667, 0.1667, 0.3306], ["H", 0.3333, 0.5, 0.3306], ["H", 0.5, 0.8333, 0.3306], ["H", 0.6667, 0.6667, 0.3306], ["H", 0.6667, 0.1667, 0.3306], ["H", 0.8333, 0.5, 0.3306], ["H", 0.0, 0.8333, 0.3306], ["H", 1.0, 0.3333, 0.3306], ["Ga", 0.0083, 0.5043, 0.0001], ["Ga", 0.1694, 0.839, 0.997], ["Ga", 0.0025, 0.0055, 0.9986], ["Ga", 0.1591, 0.3297, 0.9992], ["Ga", 0.3371, 0.671, 0.9959], ["Ga", 0.3357, 0.176, 0.999], ["Ga", 0.503, 0.5048, 0.0095], ["Ga", 0.6703, 0.8362, 0.9999], ["Ga", 0.4992, 0.9996, 0.9991], ["Ga", 0.6667, 0.3332, 0.0125], ["Ga", 0.8306, 0.6614, 0.9983], ["Ga", 0.8341, 0.167, 0.0012], ["N", 0.1734, 0.6734, 0.0119], ["N", 0.3343, 0.0066, 0.012], ["N", 0.1682, 0.1692, 0.0131], ["N", 0.3318, 0.5, 0.012], ["N", 0.501, 0.8335, 0.0125], ["N", 0.5007, 0.3364, 0.0159], ["N", 0.671, 0.6695, 0.0145], ["N", 0.8354, 0.0017, 0.0137], ["N", 0.6646, 0.1644, 0.0146], ["N", 0.8369, 0.5007, 0.0141], ["N", 0.9987, 0.8328, 0.0112], ["N", 1.0, 0.3359, 0.0142], ["Ga", 0.1689, 0.6691, 0.0526], ["Ga", 0.333, 0.0002, 0.0527], ["Ga", 0.1662, 0.1665, 0.0533], ["Ga", 0.3295, 0.5004, 0.0539], ["Ga", 0.4996, 0.8325, 0.0528], ["Ga", 0.4967, 0.3315, 0.0566], ["Ga", 0.6703, 0.6701, 0.0549], ["Ga", 0.8343, 1.0, 0.0536], ["Ga", 0.6663, 0.1619, 0.0552], ["Ga", 0.8382, 0.5045, 0.055], ["Ga", 0.0012, 0.8344, 0.0523], ["Ga", 0.0, 0.3338, 0.0539], ["N", 0.0, 0.5, 0.0668], ["N", 0.1667, 0.8333, 0.0668], ["N", 0.0, 0.0, 0.0668], ["N", 0.1667, 0.3333, 0.0668], ["N", 0.3333, 0.6667, 0.0668], ["N", 0.3333, 0.1667, 0.0668], ["N", 0.5, 0.5, 0.0668], ["N", 0.6667, 0.8333, 0.0668], ["N", 0.5, 0.0, 0.0668], ["N", 0.6667, 0.3333, 0.0668], ["N", 0.8333, 0.6667, 0.0668], ["N", 0.8333, 0.1667, 0.0668], ["Ga", 0.0, 0.5, 0.1073], ["Ga", 0.1667, 0.8333, 0.1073], ["Ga", 0.0, 0.0, 0.1073], ["Ga", 0.1667, 0.3333, 0.1073], ["Ga", 0.3333, 0.6667, 0.1073], ["Ga", 0.3333, 0.1667, 0.1073], ["Ga", 0.5, 0.5, 0.1073], ["Ga", 0.6667, 0.8333, 0.1073], ["Ga", 0.5, 0.0, 0.1073], ["Ga", 0.6667, 0.3333, 0.1073], ["Ga", 0.8333, 0.6667, 0.1073], ["Ga", 0.8333, 0.1667, 0.1073], ["N", 0.1667, 0.6667, 0.1205], ["N", 0.3333, 1.0, 0.1205], ["N", 0.1667, 0.1667, 0.1205], ["N", 0.3333, 0.5, 0.1205], ["N", 0.5, 0.8333, 0.1205], ["N", 0.5, 0.3333, 0.1205], ["N", 0.6667, 0.6667, 0.1205], ["N", 0.8333, 1.0, 0.1205], ["N", 0.6667, 0.1667, 0.1205], ["N", 0.8333, 0.5, 0.1205], ["N", 0.0, 0.8333, 0.1205], ["N", 1.0, 0.3333, 0.1205], ["Ga", 0.1667, 0.6667, 0.1609], ["Ga", 0.3333, 1.0, 0.1609], ["Ga", 0.1667, 0.1667, 0.1609], ["Ga", 0.3333, 0.5, 0.1609], ["Ga", 0.5, 0.8333, 0.1609], ["Ga", 0.5, 0.3333, 0.1609], ["Ga", 0.6667, 0.6667, 0.1609], ["Ga", 0.8333, 1.0, 0.1609], ["Ga", 0.6667, 0.1667, 0.1609], ["Ga", 0.8333, 0.5, 0.1609], ["Ga", 0.0, 0.8333, 0.1609], ["Ga", 1.0, 0.3333, 0.1609], ["N", 0.0, 0.5, 0.1741], ["N", 0.1667, 0.8333, 0.1741], ["N", 0.0, 0.0, 0.1741], ["N", 0.1667, 0.3333, 0.1741], ["N", 0.3333, 0.6667, 0.1741], ["N", 0.3333, 0.1667, 0.1741], ["N", 0.5, 0.5, 0.1741], ["N", 0.6667, 0.8333, 0.1741], ["N", 0.5, 0.0, 0.1741], ["N", 0.6667, 0.3333, 0.1741], ["N", 0.8333, 0.6667, 0.1741], ["N", 0.8333, 0.1667, 0.1741], ["Ga", 0.0, 0.5, 0.2145], ["Ga", 0.1667, 0.8333, 0.2145], ["Ga", 0.0, 0.0, 0.2145], ["Ga", 0.1667, 0.3333, 0.2145], ["Ga", 0.3333, 0.6667, 0.2145], ["Ga", 0.3333, 0.1667, 0.2145], ["Ga", 0.5, 0.5, 0.2145], ["Ga", 0.6667, 0.8333, 0.2145], ["Ga", 0.5, 0.0, 0.2145], ["Ga", 0.6667, 0.3333, 0.2145], ["Ga", 0.8333, 0.6667, 0.2145], ["Ga", 0.8333, 0.1667, 0.2145], ["N", 0.1667, 0.6667, 0.2277], ["N", 0.3333, 1.0, 0.2277], ["N", 0.1667, 0.1667, 0.2277], ["N", 0.3333, 0.5, 0.2277], ["N", 0.5, 0.8333, 0.2277], ["N", 0.5, 0.3333, 0.2277], ["N", 0.6667, 0.6667, 0.2277], ["N", 0.8333, 1.0, 0.2277], ["N", 0.6667, 0.1667, 0.2277], ["N", 0.8333, 0.5, 0.2277], ["N", 0.0, 0.8333, 0.2277], ["N", 1.0, 0.3333, 0.2277], ["H", 0.3333, 1.0, 0.2488], ["H", 0.1667, 0.1667, 0.2488], ["H", 0.3333, 0.5, 0.2488], ["H", 0.5, 0.8333, 0.2488], ["H", 0.6667, 0.6667, 0.2488], ["H", 0.6667, 0.1667, 0.2488], ["H", 0.8333, 0.5, 0.2488], ["H", 0.0, 0.8333, 0.2488], ["H", 1.0, 0.3333, 0.2488], ["O", 0.2546, 0.3513, 0.9029], ["O", 0.453, 0.9483, 0.8118], ["La", 0.3832, 0.8596, 0.6443], ["O", 0.7857, 0.7627, 0.8584], ["La", 0.9629, 0.9973, 0.7022], ["O", 0.2307, 0.9971, 0.8953], ["O", 0.8055, 0.6274, 0.9614], ["O", 0.5022, 0.7475, 0.6616], ["O", 0.2299, 0.87, 0.7653], ["O", 0.5413, 0.809, 0.8606], ["O", 0.7439, 0.13, 0.8535], ["La", 0.8194, 0.9662, 0.7633], ["O", 0.134, 0.4168, 0.8427], ["O", 0.4899, 0.1964, 0.8619], ["La", 0.4032, 0.9333, 0.8621], ["La", 0.5844, 0.387, 0.8326], ["O", 0.4266, 0.8711, 0.7194], ["La", 0.0491, 0.1843, 0.8182], ["O", 0.8235, 0.1464, 0.6158], ["La", 0.0753, 0.4235, 0.7199], ["O", 0.6852, 0.3343, 0.7197], ["O", 0.2367, 0.9985, 0.8381], ["Dy", 0.6855, 0.1051, 0.8091], ["O", 0.7855, 0.4418, 0.8571], ["O", 0.5074, 0.1305, 0.6775], ["O", 0.8663, 0.6674, 0.6156], ["La", 0.6954, 0.6431, 0.6457], ["O", 0.7219, 0.9249, 0.6958], ["O", 0.7865, 0.1905, 0.6686], ["La", 0.6834, 0.5749, 0.893], ["O", 0.0442, 0.013, 0.7867], ["Dy", 0.6549, 0.2455, 0.6461], ["La", 0.2737, 0.1896, 0.8697], ["La", 0.9747, 0.4738, 0.8253], ["O", 0.9078, 0.5342, 0.7774], ["O", 0.0025, 0.0239, 0.9608], ["La", 0.2101, 0.8599, 0.715], ["La", 0.3444, 0.5073, 0.6452], ["O", 0.3106, 0.2759, 0.8134], ["La", 0.6823, 0.3836, 0.7656], ["O", 0.9316, 0.1654, 0.7274], ["La", 0.5472, 0.8511, 0.9308], ["O", 0.0352, 0.6111, 0.7081], ["O", 0.6102, 0.5284, 0.7928], ["La", 0.4496, 0.2799, 0.7039], ["O", 0.1832, 0.8565, 0.9588], ["O", 0.8139, 0.9706, 0.9128], ["O", 0.76, 0.4675, 0.6608], ["Dy", 0.6962, 0.2457, 0.8842], ["O", 0.9741, 0.4519, 0.6184], ["O", 0.3801, 0.2412, 0.9633], ["O", 0.5517, 0.5235, 0.6911], ["La", 0.3247, 0.5554, 0.8719], ["La", 0.6662, 0.0999, 0.7128], ["Dy", 0.8669, 0.8335, 0.9404], ["O", 0.5449, 0.0383, 0.6185], ["O", 0.6518, 0.043, 0.7624], ["La", 0.3726, 0.0668, 0.9342], ["O", 0.8219, 0.1809, 0.9642], ["O", 0.1465, 0.3317, 0.9616], ["O", 0.9096, 0.2645, 0.7996], ["La", 0.3678, 0.4466, 0.9427], ["O", 0.9678, 0.0659, 0.6557], ["O", 0.5282, 0.6293, 0.9138], ["La", 0.166, 0.0194, 0.6462], ["O", 0.9963, 0.5102, 0.9626], ["La", 0.512, 0.7072, 0.7106], ["O", 0.3479, 0.1622, 0.6201], ["La", 0.3222, 0.0774, 0.7963], ["O", 0.5818, 0.2316, 0.8], ["O", 0.1721, 0.8396, 0.6174], ["O", 0.6031, 0.7633, 0.7554], ["La", 0.7684, 0.3592, 0.9498], ["Dy", 0.7824, 0.9638, 0.868], ["La", 0.0268, 0.8388, 0.8624], ["O", 0.2103, 0.0776, 0.6951], ["O", 0.7692, 0.953, 0.811], ["Dy", 0.7382, 0.9767, 0.6483], ["O", 0.1737, 0.3261, 0.6178], ["Dy", 0.967, 0.1899, 0.9346], ["O", 0.5104, 0.4962, 0.6172], ["La", 0.8208, 0.5956, 0.7079], ["O", 0.531, 0.0325, 0.9037], ["O", 0.685, 0.8214, 0.963], ["La", 0.4242, 0.8196, 0.7718], ["La", 0.0063, 0.6343, 0.6471], ["O", 0.3091, 0.6559, 0.6175], ["O", 0.7055, 0.8274, 0.6167], ["O", 0.0369, 0.7076, 0.8261], ["La", 0.1063, 0.6749, 0.9282], ["O", 0.8733, 0.3124, 0.9146], ["O", 0.9043, 0.7675, 0.6745], ["La", 0.0027, 0.7718, 0.782], ["O", 0.2658, 0.7168, 0.8925], ["O", 0.2027, 0.8395, 0.6691], ["Dy", 0.9935, 0.2844, 0.6432], ["O", 0.3963, 0.6349, 0.8015], ["O", 0.5072, 0.0064, 0.9617], ["La", 0.6088, 0.7181, 0.8229], ["O", 0.6261, 0.3592, 0.9153], ["O", 0.9171, 0.8093, 0.736], ["O", 0.5025, 0.5066, 0.8578], ["O", 0.9319, 0.7228, 0.9075], ["O", 0.4349, 0.2924, 0.7506], ["O", 0.3505, 0.6603, 0.9582], ["La", 0.3827, 0.4519, 0.776], ["O", 0.0184, 0.0614, 0.8594], ["O", 0.1443, 0.4277, 0.6752], ["O", 0.2933, 0.5271, 0.737]]}, "structure_after_r2scan": {"lattice_angstrom": [[9.567, 5.524, 0.0], [-9.567, 5.524, 0.0], [0.0, 0.0, 48.428]], "sites_fractional": [["Ga", 0.9972, 0.4904, 0.5817], ["Ga", 0.166, 0.8297, 0.5801], ["Ga", 0.9982, 0.9979, 0.5715], ["Ga", 0.1669, 0.33, 0.5807], ["Ga", 0.3282, 0.6639, 0.5799], ["Ga", 0.3355, 0.1608, 0.5831], ["Ga", 0.4994, 0.4986, 0.58], ["Ga", 0.6693, 0.8279, 0.5805], ["Ga", 0.5064, 0.0028, 0.5806], ["Ga", 0.6678, 0.3337, 0.5711], ["Ga", 0.8338, 0.6646, 0.5797], ["Ga", 0.834, 0.163, 0.579], ["N", 0.1596, 0.6604, 0.5663], ["N", 0.3363, 0.9975, 0.5669], ["N", 0.1703, 0.1642, 0.5668], ["N", 0.332, 0.4977, 0.5665], ["N", 0.502, 0.8323, 0.5675], ["N", 0.4969, 0.3289, 0.5665], ["N", 0.667, 0.6619, 0.5657], ["N", 0.8309, 0.996, 0.5647], ["N", 0.669, 0.1665, 0.565], ["N", 0.8365, 0.4991, 0.5655], ["N", 0.9998, 0.8313, 0.5655], ["N", 0.001, 0.3287, 0.566], ["Ga", 0.1656, 0.6655, 0.5264], ["Ga", 0.3339, 0.9999, 0.5268], ["Ga", 0.1695, 0.1689, 0.5258], ["Ga", 0.3329, 0.5002, 0.5264], ["Ga", 0.5, 0.8329, 0.5269], ["Ga", 0.4972, 0.3329, 0.5256], ["Ga", 0.6666, 0.6662, 0.5261], ["Ga", 0.8311, 0.9992, 0.5248], ["Ga", 0.6665, 0.1645, 0.5248], ["Ga", 0.8365, 0.5021, 0.5252], ["Ga", 0.0004, 0.8313, 0.5251], ["Ga", 0.0008, 0.3336, 0.5263], ["N", 0.0, 0.5, 0.5125], ["N", 0.1667, 0.8333, 0.5125], ["N", 0.0, 0.0, 0.5125], ["N", 0.1667, 0.3333, 0.5125], ["N", 0.3333, 0.6667, 0.5125], ["N", 0.3333, 0.1667, 0.5125], ["N", 0.5, 0.5, 0.5125], ["N", 0.6667, 0.8333, 0.5125], ["N", 0.5, 0.0, 0.5125], ["N", 0.6667, 0.3333, 0.5125], ["N", 0.8333, 0.6667, 0.5125], ["N", 0.8333, 0.1667, 0.5125], ["Ga", 0.0, 0.5, 0.4721], ["Ga", 0.1667, 0.8333, 0.4721], ["Ga", 0.0, 0.0, 0.4721], ["Ga", 0.1667, 0.3333, 0.4721], ["Ga", 0.3333, 0.6667, 0.4721], ["Ga", 0.3333, 0.1667, 0.4721], ["Ga", 0.5, 0.5, 0.4721], ["Ga", 0.6667, 0.8333, 0.4721], ["Ga", 0.5, 0.0, 0.4721], ["Ga", 0.6667, 0.3333, 0.4721], ["Ga", 0.8333, 0.6667, 0.4721], ["Ga", 0.8333, 0.1667, 0.4721], ["N", 0.1667, 0.6667, 0.4589], ["N", 0.3333, 1.0, 0.4589], ["N", 0.1667, 0.1667, 0.4589], ["N", 0.3333, 0.5, 0.4589], ["N", 0.5, 0.8333, 0.4589], ["N", 0.5, 0.3333, 0.4589], ["N", 0.6667, 0.6667, 0.4589], ["N", 0.8333, 1.0, 0.4589], ["N", 0.6667, 0.1667, 0.4589], ["N", 0.8333, 0.5, 0.4589], ["N", 0.0, 0.8333, 0.4589], ["N", 1.0, 0.3333, 0.4589], ["Ga", 0.1667, 0.6667, 0.4185], ["Ga", 0.3333, 1.0, 0.4185], ["Ga", 0.1667, 0.1667, 0.4185], ["Ga", 0.3333, 0.5, 0.4185], ["Ga", 0.5, 0.8333, 0.4185], ["Ga", 0.5, 0.3333, 0.4185], ["Ga", 0.6667, 0.6667, 0.4185], ["Ga", 0.8333, 1.0, 0.4185], ["Ga", 0.6667, 0.1667, 0.4185], ["Ga", 0.8333, 0.5, 0.4185], ["Ga", 0.0, 0.8333, 0.4185], ["Ga", 1.0, 0.3333, 0.4185], ["N", 0.0, 0.5, 0.4053], ["N", 0.1667, 0.8333, 0.4053], ["N", 0.0, 0.0, 0.4053], ["N", 0.1667, 0.3333, 0.4053], ["N", 0.3333, 0.6667, 0.4053], ["N", 0.3333, 0.1667, 0.4053], ["N", 0.5, 0.5, 0.4053], ["N", 0.6667, 0.8333, 0.4053], ["N", 0.5, 0.0, 0.4053], ["N", 0.6667, 0.3333, 0.4053], ["N", 0.8333, 0.6667, 0.4053], ["N", 0.8333, 0.1667, 0.4053], ["Ga", 0.0, 0.5, 0.3648], ["Ga", 0.1667, 0.8333, 0.3648], ["Ga", 0.0, 0.0, 0.3648], ["Ga", 0.1667, 0.3333, 0.3648], ["Ga", 0.3333, 0.6667, 0.3648], ["Ga", 0.3333, 0.1667, 0.3648], ["Ga", 0.5, 0.5, 0.3648], ["Ga", 0.6667, 0.8333, 0.3648], ["Ga", 0.5, 0.0, 0.3648], ["Ga", 0.6667, 0.3333, 0.3648], ["Ga", 0.8333, 0.6667, 0.3648], ["Ga", 0.8333, 0.1667, 0.3648], ["N", 0.1667, 0.6667, 0.3516], ["N", 0.3333, 1.0, 0.3516], ["N", 0.1667, 0.1667, 0.3516], ["N", 0.3333, 0.5, 0.3516], ["N", 0.5, 0.8333, 0.3516], ["N", 0.5, 0.3333, 0.3516], ["N", 0.6667, 0.6667, 0.3516], ["N", 0.8333, 1.0, 0.3516], ["N", 0.6667, 0.1667, 0.3516], ["N", 0.8333, 0.5, 0.3516], ["N", 0.0, 0.8333, 0.3516], ["N", 1.0, 0.3333, 0.3516], ["H", 0.3333, 1.0, 0.3306], ["H", 0.1667, 0.1667, 0.3306], ["H", 0.3333, 0.5, 0.3306], ["H", 0.5, 0.8333, 0.3306], ["H", 0.6667, 0.6667, 0.3306], ["H", 0.6667, 0.1667, 0.3306], ["H", 0.8333, 0.5, 0.3306], ["H", 0.0, 0.8333, 0.3306], ["H", 1.0, 0.3333, 0.3306], ["Ga", 0.0038, 0.5016, 0.9984], ["Ga", 0.1683, 0.8382, 0.9973], ["Ga", 0.0009, 0.0046, 0.9976], ["Ga", 0.1547, 0.3276, 0.0001], ["Ga", 0.3345, 0.6697, 0.9967], ["Ga", 0.3324, 0.1743, 0.9996], ["Ga", 0.502, 0.5038, 0.0086], ["Ga", 0.6685, 0.8353, 0.9996], ["Ga", 0.4981, 0.0024, 0.9986], ["Ga", 0.6675, 0.3354, 0.0117], ["Ga", 0.8349, 0.6668, 0.9983], ["Ga", 0.8344, 0.1656, 0.0008], ["N", 0.169, 0.6701, 0.0118], ["N", 0.3331, 0.0061, 0.0125], ["N", 0.1646, 0.1675, 0.0135], ["N", 0.3305, 0.4985, 0.0124], ["N", 0.5, 0.8352, 0.0124], ["N", 0.5002, 0.3358, 0.0159], ["N", 0.6701, 0.6688, 0.0142], ["N", 0.8343, 0.0002, 0.0136], ["N", 0.6653, 0.1661, 0.0144], ["N", 0.8366, 0.5031, 0.0141], ["N", 0.0006, 0.8361, 0.0119], ["N", 0.9965, 0.3358, 0.0145], ["Ga", 0.1676, 0.6682, 0.0522], ["Ga", 0.3327, 0.9999, 0.0526], ["Ga", 0.1652, 0.1658, 0.0532], ["Ga", 0.3297, 0.5001, 0.0537], ["Ga", 0.4996, 0.8331, 0.0525], ["Ga", 0.4971, 0.3317, 0.0562], ["Ga", 0.6701, 0.6699, 0.0543], ["Ga", 0.8344, 0.9999, 0.0533], ["Ga", 0.6664, 0.1624, 0.0547], ["Ga", 0.8383, 0.5047, 0.0544], ["Ga", 0.0014, 0.8352, 0.0522], ["Ga", 0.9993, 0.334, 0.0537], ["N", 0.0, 0.5, 0.0668], ["N", 0.1667, 0.8333, 0.0668], ["N", 0.0, 0.0, 0.0668], ["N", 0.1667, 0.3333, 0.0668], ["N", 0.3333, 0.6667, 0.0668], ["N", 0.3333, 0.1667, 0.0668], ["N", 0.5, 0.5, 0.0668], ["N", 0.6667, 0.8333, 0.0668], ["N", 0.5, 0.0, 0.0668], ["N", 0.6667, 0.3333, 0.0668], ["N", 0.8333, 0.6667, 0.0668], ["N", 0.8333, 0.1667, 0.0668], ["Ga", 0.0, 0.5, 0.1073], ["Ga", 0.1667, 0.8333, 0.1073], ["Ga", 0.0, 0.0, 0.1073], ["Ga", 0.1667, 0.3333, 0.1073], ["Ga", 0.3333, 0.6667, 0.1073], ["Ga", 0.3333, 0.1667, 0.1073], ["Ga", 0.5, 0.5, 0.1073], ["Ga", 0.6667, 0.8333, 0.1073], ["Ga", 0.5, 0.0, 0.1073], ["Ga", 0.6667, 0.3333, 0.1073], ["Ga", 0.8333, 0.6667, 0.1073], ["Ga", 0.8333, 0.1667, 0.1073], ["N", 0.1667, 0.6667, 0.1205], ["N", 0.3333, 1.0, 0.1205], ["N", 0.1667, 0.1667, 0.1205], ["N", 0.3333, 0.5, 0.1205], ["N", 0.5, 0.8333, 0.1205], ["N", 0.5, 0.3333, 0.1205], ["N", 0.6667, 0.6667, 0.1205], ["N", 0.8333, 1.0, 0.1205], ["N", 0.6667, 0.1667, 0.1205], ["N", 0.8333, 0.5, 0.1205], ["N", 0.0, 0.8333, 0.1205], ["N", 1.0, 0.3333, 0.1205], ["Ga", 0.1667, 0.6667, 0.1609], ["Ga", 0.3333, 1.0, 0.1609], ["Ga", 0.1667, 0.1667, 0.1609], ["Ga", 0.3333, 0.5, 0.1609], ["Ga", 0.5, 0.8333, 0.1609], ["Ga", 0.5, 0.3333, 0.1609], ["Ga", 0.6667, 0.6667, 0.1609], ["Ga", 0.8333, 1.0, 0.1609], ["Ga", 0.6667, 0.1667, 0.1609], ["Ga", 0.8333, 0.5, 0.1609], ["Ga", 0.0, 0.8333, 0.1609], ["Ga", 1.0, 0.3333, 0.1609], ["N", 0.0, 0.5, 0.1741], ["N", 0.1667, 0.8333, 0.1741], ["N", 0.0, 0.0, 0.1741], ["N", 0.1667, 0.3333, 0.1741], ["N", 0.3333, 0.6667, 0.1741], ["N", 0.3333, 0.1667, 0.1741], ["N", 0.5, 0.5, 0.1741], ["N", 0.6667, 0.8333, 0.1741], ["N", 0.5, 0.0, 0.1741], ["N", 0.6667, 0.3333, 0.1741], ["N", 0.8333, 0.6667, 0.1741], ["N", 0.8333, 0.1667, 0.1741], ["Ga", 0.0, 0.5, 0.2145], ["Ga", 0.1667, 0.8333, 0.2145], ["Ga", 0.0, 0.0, 0.2145], ["Ga", 0.1667, 0.3333, 0.2145], ["Ga", 0.3333, 0.6667, 0.2145], ["Ga", 0.3333, 0.1667, 0.2145], ["Ga", 0.5, 0.5, 0.2145], ["Ga", 0.6667, 0.8333, 0.2145], ["Ga", 0.5, 0.0, 0.2145], ["Ga", 0.6667, 0.3333, 0.2145], ["Ga", 0.8333, 0.6667, 0.2145], ["Ga", 0.8333, 0.1667, 0.2145], ["N", 0.1667, 0.6667, 0.2277], ["N", 0.3333, 1.0, 0.2277], ["N", 0.1667, 0.1667, 0.2277], ["N", 0.3333, 0.5, 0.2277], ["N", 0.5, 0.8333, 0.2277], ["N", 0.5, 0.3333, 0.2277], ["N", 0.6667, 0.6667, 0.2277], ["N", 0.8333, 1.0, 0.2277], ["N", 0.6667, 0.1667, 0.2277], ["N", 0.8333, 0.5, 0.2277], ["N", 0.0, 0.8333, 0.2277], ["N", 1.0, 0.3333, 0.2277], ["H", 0.3333, 1.0, 0.2488], ["H", 0.1667, 0.1667, 0.2488], ["H", 0.3333, 0.5, 0.2488], ["H", 0.5, 0.8333, 0.2488], ["H", 0.6667, 0.6667, 0.2488], ["H", 0.6667, 0.1667, 0.2488], ["H", 0.8333, 0.5, 0.2488], ["H", 0.0, 0.8333, 0.2488], ["H", 1.0, 0.3333, 0.2488], ["O", 0.1906, 0.3164, 0.9074], ["O", 0.4084, 0.9203, 0.8117], ["La", 0.3681, 0.8639, 0.6444], ["O", 0.7406, 0.7407, 0.8595], ["La", 0.9431, 0.9947, 0.7037], ["O", 0.1642, 0.9753, 0.9008], ["O", 0.8291, 0.6511, 0.9614], ["O", 0.4968, 0.7599, 0.6606], ["O", 0.1965, 0.8518, 0.7644], ["O", 0.4929, 0.7786, 0.8624], ["O", 0.6688, 0.0886, 0.8543], ["La", 0.7751, 0.9303, 0.7636], ["O", 0.0946, 0.3832, 0.8469], ["O", 0.4338, 0.1717, 0.8676], ["La", 0.3663, 0.9071, 0.8615], ["La", 0.5209, 0.3496, 0.8334], ["O", 0.4025, 0.8601, 0.7183], ["La", 0.0118, 0.1652, 0.8167], ["O", 0.8154, 0.1356, 0.6154], ["La", 0.0463, 0.4185, 0.7195], ["O", 0.6581, 0.3167, 0.7198], ["O", 0.1929, 0.9692, 0.8401], ["Dy", 0.6403, 0.0805, 0.8086], ["O", 0.7259, 0.4116, 0.8602], ["O", 0.4864, 0.1136, 0.6762], ["O", 0.85, 0.6545, 0.6164], ["La", 0.682, 0.6366, 0.6473], ["O", 0.7022, 0.9137, 0.6982], ["O", 0.7688, 0.181, 0.6679], ["La", 0.6447, 0.5487, 0.8929], ["O", 0.0006, 0.9855, 0.7874], ["Dy", 0.6372, 0.2377, 0.6465], ["La", 0.2144, 0.1598, 0.8731], ["La", 0.9325, 0.4431, 0.8348], ["O", 0.8727, 0.5343, 0.762], ["O", 0.9972, 0.0206, 0.96], ["La", 0.1946, 0.8605, 0.7143], ["La", 0.3306, 0.5081, 0.6457], ["O", 0.2657, 0.2515, 0.8107], ["La", 0.6456, 0.3594, 0.766], ["O", 0.9074, 0.1664, 0.7274], ["La", 0.5313, 0.8441, 0.9319], ["O", 0.0177, 0.6094, 0.7046], ["O", 0.5766, 0.5058, 0.7951], ["La", 0.4348, 0.278, 0.7005], ["O", 0.1823, 0.8548, 0.9596], ["O", 0.7886, 0.9618, 0.912], ["O", 0.7326, 0.4556, 0.6622], ["Dy", 0.6443, 0.2166, 0.8856], ["O", 0.9627, 0.4461, 0.6185], ["O", 0.3677, 0.2411, 0.9644], ["O", 0.4846, 0.5026, 0.6841], ["La", 0.2843, 0.5359, 0.8745], ["La", 0.6478, 0.091, 0.7134], ["Dy", 0.8549, 0.8361, 0.9384], ["O", 0.5388, 0.0372, 0.6181], ["O", 0.619, 0.0209, 0.7627], ["La", 0.3508, 0.0645, 0.9335], ["O", 0.8199, 0.1685, 0.964], ["O", 0.1281, 0.3251, 0.9633], ["O", 0.8615, 0.2596, 0.8047], ["La", 0.3425, 0.4341, 0.9436], ["O", 0.9511, 0.0599, 0.6568], ["O", 0.4897, 0.6098, 0.9137], ["La", 0.1442, 0.0127, 0.6464], ["O", 0.9792, 0.4972, 0.9613], ["La", 0.4831, 0.6988, 0.7093], ["O", 0.3348, 0.1525, 0.6205], ["La", 0.2749, 0.046, 0.7975], ["O", 0.5298, 0.2017, 0.8003], ["O", 0.1561, 0.8332, 0.6172], ["O", 0.5624, 0.729, 0.7559], ["La", 0.7464, 0.3235, 0.9495], ["Dy", 0.741, 0.9432, 0.8675], ["La", 0.9806, 0.81, 0.8615], ["O", 0.1934, 0.0758, 0.6945], ["O", 0.7265, 0.9316, 0.8117], ["Dy", 0.7196, 0.9679, 0.6487], ["O", 0.1606, 0.3164, 0.6183], ["Dy", 0.9664, 0.1889, 0.9321], ["O", 0.4978, 0.4956, 0.6172], ["La", 0.8111, 0.5894, 0.7125], ["O", 0.4859, 0.0007, 0.9049], ["O", 0.677, 0.8156, 0.9629], ["La", 0.3814, 0.7905, 0.7714], ["La", 0.9888, 0.6239, 0.6494], ["O", 0.3022, 0.6606, 0.617], ["O", 0.7056, 0.8258, 0.6167], ["O", 0.9747, 0.6652, 0.8255], ["La", 0.0659, 0.676, 0.928], ["O", 0.8374, 0.2813, 0.9129], ["O", 0.885, 0.7605, 0.6763], ["La", 0.966, 0.7475, 0.7814], ["O", 0.1938, 0.6885, 0.8876], ["O", 0.1816, 0.8368, 0.6686], ["Dy", 0.9787, 0.2757, 0.6436], ["O", 0.3554, 0.6113, 0.8017], ["O", 0.5082, 0.024, 0.9616], ["La", 0.5656, 0.6917, 0.8241], ["O", 0.5891, 0.3294, 0.9189], ["O", 0.8854, 0.8026, 0.737], ["O", 0.452, 0.4784, 0.8593], ["O", 0.8874, 0.699, 0.9059], ["O", 0.4239, 0.3098, 0.7462], ["O", 0.3486, 0.6558, 0.9597], ["La", 0.3553, 0.4423, 0.7738], ["O", 0.9717, 0.0378, 0.8575], ["O", 0.1231, 0.4319, 0.6742], ["O", 0.261, 0.5323, 0.7387]]}, "definitions": "The barrier for holes is the channel's valence edge less the insulator's, and that for electrons is the insulator's conduction edge less the channel's. By our own rule, the glass's valence edge passes over one filled level for every 20 anions, which in oxides usually puts it 0.2 to 0.7 eV under the highest, and with nitrogen can put it further. Its conduction edge passes over up to as many empty levels that are spread over fewer than ten atoms.", "run_times": ["r²SCAN and HSE06 on the channel's crystal in our DFT code (4 atoms): 11 s on 16 vCPUs (Intel Xeon).", "melt, quench and vibrations of the glass with PET-MAD, 6 runs (90 atoms): 1,246 to 1,771 s each on 4 vCPUs (AMD EPYC).", "r²SCAN relaxation of the glass in our DFT code, 6 runs (90 atoms): 284 to 1,079 s each on 16 vCPUs (Intel Xeon).", "levels of the glass in our DFT code, once with HSE06 and twice with dielectric-dependent PBE0, 6 runs (90 atoms): 351 to 621 s each on 16 vCPUs (Intel Xeon).", "melt and quench of the insulator on the channel with PET-MAD, 10 runs (277 atoms): 611 to 4,599 s each on 16 vCPUs (AMD EPYC, Intel Xeon).", "r²SCAN relaxation of the stack in our DFT code, 10 runs (367 atoms): 597 to 1,580 s each on 16 vCPUs (Intel Xeon)."]}